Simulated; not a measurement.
{"formula": "BaLaMnN4", "space_group": "P2_1/m", "property": "band gap", "method": {"name": "HSE06, without phonons or spin–orbit coupling, but for the values that name the coupling", "program": "dft", "known_error": "In our tests on eight compounds of Cr, Fe, Co or Ni without moments, HSE06's gap was always wider than the measured one, by 0.5 to 2.3 eV, about as much as it lay above plain r²SCAN's."}, "notes": ["HSE06's band edges were sought on its k-mesh, at points where the ground state's bands lie at or near their edges, and where its own levels pointed to a narrower gap. So a place that symmetry doesn't fix is usually taken from those bands, and is only rough.", "Coordinates of k are in the reciprocal axes of the conventional cell."], "values": {"band_gap_eV": 2.06, "gap_type": "indirect", "valence_top_at": "near k = (0.23, 0.3, −0.18)", "conduction_bottom_at": "near k = (0.13, 0, −0.03)", "least_direct_gap_eV": 2.17, "least_direct_gap_at": "near k = (0.15, 0.01, 0.03)", "band_gap_with_spin_orbit_eV": 2.06}, "structure": {"cell": {"a": 5.916, "b": 5.553, "c": 7.51, "beta": 106.76}, "sites": [["Ba", "2e", 0.2199, 0.25, 0.4321], ["La", "2e", 0.2641, 0.25, 0.9512], ["Mn", "2e", 0.7188, 0.25, 0.8118], ["N", "2e", 0.8818, 0.25, 0.0351], ["N", "2e", 0.9044, 0.25, 0.6779], ["N", "4f", 0.4576, 0.5085, 0.2276]], "relaxed_in": "r²SCAN", "starting_structure": "a calculated one from the Alexandria database"}, "ground_state": {"method": "r²SCAN", "program": "dft", "energy_above_hull_meV_per_atom": 36, "band_gap_eV": 1.34, "magnetic_order": "none"}, "notes_on_the_results": {"notes": ["Spin–orbit coupling doesn't change the gap in r²SCAN on this structure, and so is taken not to change HSE06's."]}, "run_times": {"this_property": ["HSE06 single point with band energies (14 atoms, 80 k-points, bands at 9 k-points): 45 s on 16 vCPUs (AMD EPYC).", "r²SCAN+SOC single point with band energies (14 atoms, 36 k-points, with a search for the band edges over many further k-points): 17 s on 16 vCPUs (AMD EPYC).", "Together these used 17 vCPU-minutes.", "Of these, the runs added for a study of the band edges with spin–orbit coupling (methods run: r²SCAN+SOC) used 4.5 vCPU-minutes.", "A calculation may also rest on runs that weren't added for it."]}}